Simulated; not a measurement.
{"material": "amorphous Si₆₉Al₃₁ oxide", "nominal_atomic_percent": {"Al": 10.9, "O": 64.85, "Si": 24.25}, "how_its_cells_were_made": "The learned potential PET-MAD-S 1.6 cooled 6 melts of about 99 atoms (starting temperature 3900 to 4500 K) at 87 to 98 K/ps, with its pressure corrected to DFT's, to 45% of their starting temperature, and then to 300 K in a few ps. VASP, in r²SCAN+rVV10 without spin, then relaxed each glass's atoms and volume at 0 K. Springs kept the hot anions from pairing. So fast a quench leaves more disorder than a real glass has, and the composition may really crystallise or unmix.", "cell": "Number 2 of 6. One cell's values scatter about the glass's.", "atoms_in_the_cell": {"Al": 12, "O": 66, "Si": 24}, "structure": {"method": "A learned potential's quench, last relaxed in r²SCAN+rVV10 by our DFT code.", "cubic_cell_side_angstrom": 11.311, "positions_angstrom": {"Al": [[1.17, 5.6, 7.47], [8.42, 1.55, 6.29], [5.04, 5.52, 1.89], [3.43, 9.91, 1.73], [6.34, 7.76, 5.75], [11.23, 10.57, 9.0], [7.6, 6.93, 10.95], [2.95, 3.15, 6.66], [2.82, 8.99, 4.92], [6.14, 7.15, 8.72], [4.33, 5.49, 7.04], [2.95, 10.32, 7.81]], "O": [[9.0, 8.19, 11.04], [7.64, 7.06, 4.87], [0.97, 2.55, 6.42], [10.51, 3.29, 4.49], [6.1, 4.19, 1.58], [11.21, 4.87, 6.55], [10.76, 9.59, 7.44], [7.53, 10.41, 0.21], [3.24, 8.09, 10.23], [0.99, 7.34, 7.3], [8.67, 11.25, 6.91], [7.93, 1.46, 4.61], [3.82, 1.92, 10.85], [10.93, 0.22, 3.16], [2.66, 4.94, 6.83], [0.08, 0.81, 8.31], [9.65, 2.62, 6.8], [10.67, 4.19, 2.11], [3.97, 4.9, 3.44], [5.47, 2.01, 8.88], [0.47, 8.13, 10.76], [1.55, 9.86, 9.25], [8.32, 0.65, 2.12], [1.28, 9.69, 4.4], [3.85, 11.24, 8.98], [10.48, 1.65, 1.13], [9.8, 10.35, 9.9], [5.39, 0.44, 4.64], [8.28, 4.22, 3.06], [10.11, 7.53, 8.8], [5.0, 6.38, 5.62], [4.82, 6.12, 8.5], [6.26, 10.4, 2.58], [0.87, 5.19, 9.12], [4.33, 6.21, 0.49], [4.61, 8.85, 1.02], [5.85, 9.18, 4.95], [3.18, 2.82, 4.93], [8.48, 5.46, 6.75], [10.0, 10.27, 1.14], [6.66, 8.04, 7.4], [2.94, 7.33, 4.34], [5.31, 6.84, 3.02], [7.67, 6.2, 9.29], [11.12, 0.25, 5.79], [6.03, 7.7, 10.45], [9.86, 7.58, 6.19], [6.64, 1.98, 6.54], [7.16, 3.87, 8.27], [2.19, 0.19, 6.77], [8.62, 3.52, 0.6], [2.02, 9.62, 0.75], [5.67, 2.98, 4.18], [7.77, 6.01, 1.04], [9.87, 5.78, 4.33], [3.28, 9.16, 6.59], [10.31, 5.96, 10.88], [4.83, 3.76, 6.92], [3.61, 0.27, 1.59], [3.81, 9.83, 3.56], [11.11, 3.51, 10.89], [2.97, 2.34, 8.24], [9.91, 9.79, 4.85], [5.96, 1.21, 1.0], [9.62, 4.44, 8.94], [3.94, 2.68, 2.19]], "Si": [[9.03, 9.9, 11.21], [9.88, 10.46, 6.32], [0.87, 1.01, 6.94], [10.88, 4.74, 9.9], [7.67, 4.47, 1.56], [5.98, 2.95, 7.72], [6.96, 0.03, 1.47], [5.37, 10.27, 3.93], [4.12, 3.23, 3.7], [8.94, 6.44, 5.49], [8.29, 5.01, 8.28], [1.9, 8.94, 10.63], [10.42, 7.46, 10.37], [10.84, 3.41, 6.07], [9.9, 0.39, 1.92], [4.25, 6.45, 4.14], [10.83, 7.89, 7.39], [9.84, 4.39, 3.5], [3.94, 1.52, 9.26], [10.2, 3.22, 0.87], [4.33, 1.55, 1.05], [6.37, 1.7, 4.84], [11.29, 10.55, 4.35], [4.5, 7.7, 11.25]]}}, "density": {"method": "The volume that VASP's r²SCAN+rVV10 gave after the learned potential's quench.", "known_error": "It was 4% from the measured density (root mean square) in 45 oxide glasses and dense films.", "g_per_cm3": 2.36}, "thermal_conductivity": {"method": "Calculated by the harmonic theory of Allen and Feldman, in r²SCAN+rVV10 without spin, by our plane-wave PAW DFT code. That relaxed the cell's atoms again at its volume, to 0.003 eV/Å, and found its force constants by perturbation theory, at 500 eV and Γ. They were interpolated to 4×4×4 wavevectors, with the long-ranged forces of the Born charges. A mode's diffusivity sums its couplings to the others by the heat flux, and we gave that sum's delta function a Gaussian's standard deviation of 1.5 meV, which is four spacings of the lower half of the modes. The modes have Bose–Einstein statistics, and the structure is frozen at every temperature. Anharmonicity, the long free paths of sound waves, any electrons' heat and a film's interfaces are left out.", "known_error": "It usually reads low, and it failed its check on films. For about 55 bulk oxide glasses at room temperature, it gave a median 0.8 of the measured value, and 0.65 to 1.1 for eight in ten. About a quarter of those were measured as diffusivities, which we multiplied by our own heat capacities. For 19 oxide and nitride films the median was 0.8 too, but that range was 0.5 to 1.6, and it predicted the changes between one laboratory's films no better than assuming none. In–Zn and In–Ga–Zn oxides read 0.45 to 0.75, and no oxide of Hf or Zr could be checked. Other temperatures are nearly unchecked, and the cold values can be much lower still, as Si₃N₄'s was at 100 K.", "at_300_k_w_per_m_k": 0.879, "along_x_y_and_z_at_300_k_w_per_m_k": [0.796, 0.844, 0.998], "by_temperature_w_per_m_k": {"100 K": 0.419, "150 K": 0.595, "200 K": 0.72, "250 K": 0.811, "300 K": 0.879, "400 K": 0.973, "500 K": 1.03, "600 K": 1.07}}, "dielectric_response": {"method": "Perturbation theory in r²SCAN+rVV10 by our DFT code, on a shifted 2×2×2 mesh, with the ions' part from the harmonic modes at Γ. One soft mode can dominate that part in a cell.", "known_error": "These weren't themselves checked against measurements. In 356 oxide cells both constants were a median 2% above those of a method in VASP, whose static constant erred by about 25% against measured oxides. That one was 1.6 to 1.8 times too high for five of nine films with much La or Zr, and only 0.4 to 0.6 of the four highest measured constants, those of Nb₂O₅, SrTa₂O₆, LaLuO₃ and a bismuth borate.", "electronic_dielectric_constant": 2.26, "static_dielectric_constant": 4.58, "mean_born_charges_e": {"Al": 2.62, "O": -1.61, "Si": 3.13}}, "run_times": ["r²SCAN+rVV10 relaxation, perturbation theory with a field and Allen–Feldman sums in our DFT code (102 atoms): 420 s on 16 vCPUs (AMD EPYC)."]}